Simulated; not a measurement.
{"material": "amorphous Zr₈₁Ba₁₉ oxide", "nominal_atomic_percent": {"Ba": 6.76, "O": 64.41, "Zr": 28.83}, "how_its_cells_were_made": "The learned potential PET-MAD-S 1.6 cooled 6 melts of about 101 atoms (starting temperature 3800 to 4300 K) at 84 to 94 K/ps, with its pressure corrected to DFT's, to 45% of their starting temperature, and then to 300 K in a few ps. VASP, in r²SCAN+rVV10 without spin, then relaxed each glass's atoms and volume at 0 K. Springs kept the hot anions from pairing. So fast a quench leaves more disorder than a real glass has, and the composition may really crystallise or unmix.", "cell": "Number 4 of 6. One cell's values scatter about the glass's.", "atoms_in_the_cell": {"Ba": 6, "O": 64, "Zr": 29}, "structure": {"method": "A learned potential's quench, last relaxed in r²SCAN+rVV10 by our DFT code.", "cubic_cell_side_angstrom": 11.079, "positions_angstrom": {"Ba": [[0.4, 9.71, 8.87], [10.05, 0.01, 5.56], [2.18, 1.14, 3.51], [8.13, 5.75, 9.05], [6.81, 2.92, 6.81], [7.98, 8.81, 3.54]], "O": [[8.13, 3.31, 4.48], [5.44, 8.72, 3.24], [2.3, 4.84, 9.04], [4.77, 4.49, 0.38], [7.51, 5.93, 2.77], [8.94, 10.97, 8.0], [3.84, 0.6, 1.59], [4.19, 9.73, 7.2], [1.27, 7.85, 6.94], [9.74, 7.0, 4.53], [5.62, 4.96, 8.14], [1.16, 10.99, 0.21], [5.49, 9.2, 0.12], [2.85, 1.66, 8.86], [7.09, 9.95, 5.93], [9.45, 2.39, 6.86], [3.64, 10.22, 4.57], [7.39, 4.71, 0.17], [11.07, 6.2, 8.48], [7.62, 7.82, 0.97], [6.3, 10.16, 9.06], [1.73, 8.07, 4.19], [3.51, 5.2, 6.31], [5.48, 6.8, 10.35], [10.79, 7.86, 2.19], [10.35, 4.56, 3.56], [9.5, 8.64, 6.94], [4.13, 7.63, 5.5], [5.4, 1.84, 10.31], [0.52, 8.04, 10.81], [0.65, 5.67, 5.57], [2.64, 5.64, 3.64], [0.21, 3.82, 10.63], [0.33, 10.59, 2.72], [9.16, 5.19, 6.46], [0.94, 5.37, 1.69], [6.24, 2.61, 1.77], [8.93, 0.56, 3.29], [5.23, 1.04, 7.18], [0.5, 2.02, 5.24], [9.44, 9.91, 0.83], [2.61, 3.1, 0.38], [0.39, 1.45, 8.52], [4.59, 6.29, 2.23], [2.73, 6.19, 11.05], [3.5, 9.97, 9.65], [5.78, 4.72, 5.1], [1.0, 3.76, 7.07], [8.63, 8.61, 9.7], [0.37, 2.28, 1.78], [9.91, 5.85, 0.18], [7.95, 0.79, 10.45], [10.29, 1.42, 10.68], [3.72, 3.35, 2.77], [6.33, 7.77, 7.92], [1.56, 10.87, 6.51], [6.05, 1.19, 4.46], [6.8, 10.78, 1.73], [3.04, 8.88, 1.91], [7.07, 6.86, 5.58], [3.71, 6.97, 8.29], [8.81, 2.57, 1.51], [8.08, 3.13, 9.18], [3.28, 2.49, 5.61]], "Zr": [[3.01, 5.01, 1.62], [5.3, 10.8, 5.66], [3.92, 4.12, 4.67], [0.81, 5.78, 10.36], [3.7, 7.65, 3.53], [5.36, 6.41, 6.61], [4.92, 10.0, 1.8], [4.22, 5.32, 9.63], [1.15, 9.31, 1.39], [9.41, 1.61, 8.83], [10.54, 3.67, 5.7], [7.76, 9.29, 7.75], [10.4, 3.96, 1.51], [10.32, 6.91, 6.51], [10.11, 0.66, 1.55], [7.32, 2.66, 11.02], [2.6, 9.18, 6.03], [4.39, 2.37, 0.96], [1.81, 1.9, 7.0], [9.6, 7.81, 0.47], [1.93, 5.8, 7.32], [7.44, 9.99, 10.97], [1.19, 1.93, 10.47], [7.45, 1.89, 3.24], [4.5, 0.47, 8.94], [4.83, 8.49, 9.26], [6.34, 6.12, 1.11], [7.99, 5.42, 4.56], [0.48, 6.43, 3.56]]}}, "density": {"method": "The volume that VASP's r²SCAN+rVV10 gave after the learned potential's quench.", "known_error": "It was 4% from the measured density (root mean square) in 45 oxide glasses and dense films.", "g_per_cm3": 5.49}, "thermal_conductivity": {"method": "Calculated by the harmonic theory of Allen and Feldman, in r²SCAN+rVV10 without spin, by our plane-wave PAW DFT code. That relaxed the cell's atoms again at its volume, to 0.003 eV/Å, and found its force constants by perturbation theory, at 500 eV and Γ. They were interpolated to 4×4×4 wavevectors, with the long-ranged forces of the Born charges. A mode's diffusivity sums its couplings to the others by the heat flux, and we gave that sum's delta function a Gaussian's standard deviation of 1.1 meV, which is four spacings of the lower half of the modes. The modes have Bose–Einstein statistics, and the structure is frozen at every temperature. Anharmonicity, the long free paths of sound waves, any electrons' heat and a film's interfaces are left out.", "known_error": "It usually reads low, and it failed its check on films. For about 55 bulk oxide glasses at room temperature, it gave a median 0.8 of the measured value, and 0.65 to 1.1 for eight in ten. About a quarter of those were measured as diffusivities, which we multiplied by our own heat capacities. For 19 oxide and nitride films the median was 0.8 too, but that range was 0.5 to 1.6, and it predicted the changes between one laboratory's films no better than assuming none. In–Zn and In–Ga–Zn oxides read 0.45 to 0.75, and no oxide of Hf or Zr could be checked. Other temperatures are nearly unchecked, and the cold values can be much lower still, as Si₃N₄'s was at 100 K.", "at_300_k_w_per_m_k": 0.888, "along_x_y_and_z_at_300_k_w_per_m_k": [0.861, 0.881, 0.922], "by_temperature_w_per_m_k": {"100 K": 0.453, "150 K": 0.628, "200 K": 0.749, "250 K": 0.831, "300 K": 0.888, "400 K": 0.956, "500 K": 0.993, "600 K": 1.02}}, "dielectric_response": {"method": "Perturbation theory in r²SCAN+rVV10 by our DFT code, on a shifted 2×2×2 mesh, with the ions' part from the harmonic modes at Γ. One soft mode can dominate that part in a cell.", "known_error": "These weren't themselves checked against measurements. In 356 oxide cells both constants were a median 2% above those of a method in VASP, whose static constant erred by about 25% against measured oxides. That one was 1.6 to 1.8 times too high for five of nine films with much La or Zr, and only 0.4 to 0.6 of the four highest measured constants, those of Nb₂O₅, SrTa₂O₆, LaLuO₃ and a bismuth borate.", "electronic_dielectric_constant": 4.44, "static_dielectric_constant": 23.0, "mean_born_charges_e": {"Ba": 2.82, "O": -2.58, "Zr": 5.11}}, "run_times": ["r²SCAN+rVV10 relaxation, perturbation theory with a field and Allen–Feldman sums in our DFT code (99 atoms): 582 s on 16 vCPUs (AMD EPYC)."]}